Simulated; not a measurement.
{"formula": "KBr", "space_group": "Fm-3m", "property": "an insulator's gap by self-consistent GW, with excitons in the screening", "method": {"name": "QSGW with the vertex, starting from the crystal as relaxed in r²SCAN+rVV10", "program": "VASP 6.6.1; our DFT code", "as_run": ["QSGW with the vertex, by VASP on top of our DFT code's G₀W₀, on the structure that r²SCAN+rVV10 relaxed in our DFT code, without spin–orbit coupling or phonons. Starting from HSE06, the levels and orbitals are iterated in both G and the screening, first plainly and then with the attraction between electrons and holes in the screening."], "by_quantity": ["band gap, least direct gap: QSGW with the vertex"], "in_general": "Quasiparticle self-consistent GW, with a vertex that adds the attraction between electrons and holes to its screening, and so removes most of plain QSGW's excess. A like method missed measured gaps by 0.3 eV on average over 101 crystals (Großmann and colleagues, 2025). Spin–orbit coupling and phonons, which both narrow gaps, are left out. Our DFT code calculates the first step and VASP the further cycles. Our own scripts extrapolate the first step in plane waves and k-points, add the cycles' change, corrected for their coarse mesh, and interpolate onto denser bands.", "caveats": ["The vertex's step is from 16 k-points, with 7 filled bands and 89 empty ones. The numerical error is about ±0.19 eV, its largest part from the vertex's bands and cycles."]}, "notes": ["QSGW with the vertex, by VASP on top of our DFT code's G₀W₀, on the structure that r²SCAN+rVV10 relaxed in our DFT code, without spin–orbit coupling or phonons. Starting from HSE06, the levels and orbitals are iterated in both G and the screening, first plainly and then with the attraction between electrons and holes in the screening.", "The attraction between electrons and holes makes the electrons screen more strongly, and that is what narrows the gap."], "structure": {"cell": {"a": 6.54}, "sites": [["K", "4a", 0, 0, 0], ["Br", "4b", 0.5, 0.5, 0.5]], "relaxed_in": "r²SCAN+rVV10", "starting_structure": "a measured one from the Crystallography Open Database"}, "values": {"band_gap_by_QSGW_with_the_vertex_in_eV": 7.66, "least_direct_gap_by_QSGW_with_the_vertex_in_eV": 7.66}, "notes_on_the_results": {"notes": ["Band gap by QSGW with the vertex: 7.66 eV, direct, at Γ.", "Between the two edge states HSE06 gives a gap of 5.68 eV, one step of GW from it gives 7.71, QSGW gives 8.60 and QSGW with the vertex gives 7.66."], "on_the_method": {"uncertainty_of_the_calculation": {"band gap": "0.19 eV"}}}, "run_times": {"this_calculation": ["Our DFT code, G₀W₀@HSE06 quasiparticle energies with their ground state, 2 runs (2 atoms, 167 bands, 100 eV screening cutoff): 14 s (3×3×3 k-mesh) and 23 s (4×4×4 k-mesh) on 4 vCPUs (Intel Xeon).", "Our DFT code, G₀W₀@r²SCAN quasiparticle energies with their ground state, 4 runs (2 atoms, 2×2×2 k-mesh): from 2 s (167 bands, 100 eV screening cutoff) to 1.8 min (1,283 bands, 400 eV screening cutoff) on 4 vCPUs (Intel Xeon), summing to 2.4 min.", "Our DFT code, r²SCAN+rVV10 single point with band energies (2 atoms, 5×5×5 k-mesh, bands at 7 k-points): 2 s on 4 vCPUs (Intel Xeon)."]}}